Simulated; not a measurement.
{"formula": "Mg6Ge2Si", "space_group": "Immm", "property": "electric field gradients and quadrupole couplings", "method": {"name": "r²SCAN", "program": "dft", "known_error": "In our tests on 74 crystals, 83 quadrupole couplings of various elements lay typically 10% from the measured ones, and within 25% four times in five, though small ones can be far off."}, "notes": ["The gradients are for atoms at rest. Vzz is the tensor's principal value of largest size. A coupling is the size of eQVzz/h, for the isotope's tabulated quadrupole moment Q (Stone, IAEA, INDC(NDS)-0833, 2021). A site's number counts its element's sites in the structure's order."], "caution": "The crystal's structure or ground state is in some doubt; see the notes after the results.", "structure": {"cell": {"a": 4.495, "b": 6.357, "c": 13.485}, "sites": [["Mg", "4g", 0, 0.2509, 0], ["Mg", "8l", 0, 0.2495, 0.3338], ["Ge", "4i", 0, 0, 0.1667], ["Si", "2c", 0.5, 0.5, 0]], "relaxed_in": "r²SCAN", "starting_structure": "a calculated one from the Materials Project"}, "values": {"sites": {"Mg1": {"Vzz_1e21_V_per_m2": -0.06, "asymmetry": 0.64, "Vzz_axis": "along a", "isotope": "25Mg", "quadrupole_coupling_size_MHz": 0.291, "highest_NQR_line_MHz": 0.082}, "Mg2": {"Vzz_1e21_V_per_m2": -0.068, "asymmetry": 0.12, "Vzz_axis": "towards a neighbouring Si", "isotope": "25Mg", "quadrupole_coupling_size_MHz": 0.326, "highest_NQR_line_MHz": 0.097}, "Ge": {"Vzz_1e21_V_per_m2": -0.127, "asymmetry": 0.04, "isotope": "73Ge", "quadrupole_coupling_size_MHz": 0.603, "highest_NQR_line_MHz": 0.101}, "Si": {"Vzz_1e21_V_per_m2": 0.092, "asymmetry": 0.02}}}, "ground_state": {"method": "r²SCAN", "program": "dft", "energy_above_hull_meV_per_atom": 0, "magnetic_order": "none"}, "notes_on_the_results": {"notes": ["The remaining notes are on the crystal's structure and ground state.", "In r²SCAN, a gap as narrow as this crystal's is often half the real one, or less."]}, "run_times": {"this_property": ["r²SCAN single point with electric field gradients (9 atoms, 192 k-points): 6 s on 4 vCPUs (AMD EPYC)."]}}